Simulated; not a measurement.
{"series": "added S, on bare Si(111), with adatoms and rest atoms (2×2)", "what_changes": "the coverage", "about": "These values are gathered from the members' own records, and the series may have further members that aren't given here. A pair of members is compared in the methods that have both. The methods disagree on it if two put it in opposite orders, each by more than any stated margin, and it's otherwise too close to tell if one is within that margin. Signs are counted likewise. A percentage is null where the mean size is within the margin. Agreement between methods doesn't show that they're right.", "quantities": [{"quantity": "the mean energy of 1/2 S₂(g) → S(surface), in eV", "methods_and_checks": ["r²SCAN+rVV10, on the lowest structures that a search on learned potentials and DFT's relaxations found. A mean or a change counts from the starting surface. RPBE, rev-vdW-DF2 and HSE06 are single points on the r²SCAN+rVV10 structures and lattice, and of those only rev-vdW-DF2 has dispersion. The cell keeps the untreated lattice, so a modified layer can be strained. Energies have no zero-point, thermal or spin–orbit terms, and none is a barrier. Against measurements, r²SCAN+rVV10 overbound atoms on metals by a mean 12% of their bonds (28% for halogens), where RPBE erred by 5%, and its shifts of levels were off by 38%. Both missed our marks. No binding energy was checked on a semiconductor."], "members": [{"member": "0.7 per nm², or 1/12 for each (1×1) cell of the unreconstructed face", "note": "Back bonds broken in the cell: 1. Added atoms that lie beneath a neighbour: 0.", "r²SCAN+rVV10": -2.4, "RPBE": -1.97, "rev-vdW-DF2": -2.31, "HSE06": -2.34}, {"member": "2.0 per nm², or 1/4 for each (1×1) cell of the unreconstructed face", "note": "Back bonds broken in the cell: 3. Added atoms that lie beneath a neighbour: 0.", "r²SCAN+rVV10": -2.39, "RPBE": -1.95, "rev-vdW-DF2": -2.3, "HSE06": -2.33}, {"member": "3.9 per nm², or 1/2 for each (1×1) cell of the unreconstructed face", "note": "Back bonds broken in the cell: 3. Added atoms that lie beneath a neighbour: 0.", "r²SCAN+rVV10": -2.39, "RPBE": -1.97, "rev-vdW-DF2": -2.27, "HSE06": -2.35}, {"member": "7.8 per nm², or 1 for each (1×1) cell of the unreconstructed face", "note": "Back bonds broken in the cell: 20. Added atoms that lie beneath a neighbour: 0. Atoms other than H, N, O, S and halogens that lie over 1.2 Å from the starting places that they best match: 7 Si (up to 5.6 Å; 3 lifted by over 1.5 Å, and at most 3.3). New bonds among the surface's own atoms: 8 Si–Si.", "r²SCAN+rVV10": -2.32, "RPBE": -1.86, "rev-vdW-DF2": -2.21, "HSE06": -2.22}, {"member": "11.7 per nm², or 3/2 for each (1×1) cell of the unreconstructed face", "note": "Back bonds broken in the cell: 21. Added atoms that lie beneath a neighbour: 5. Atoms other than H, N, O, S and halogens that lie over 1.2 Å from the starting places that they best match: 7 Si (up to 5.3 Å; 4 lifted by over 1.5 Å, and at most 4.7). New bonds among the surface's own atoms: 3 Si–Si.", "r²SCAN+rVV10": -2.16, "RPBE": -1.7, "rev-vdW-DF2": -2.07, "HSE06": -2.05}, {"member": "15.6 per nm², or 2 for each (1×1) cell of the unreconstructed face", "note": "Back bonds broken in the cell: 32. Added atoms that lie beneath a neighbour: 10. Atoms other than H, N, O, S and halogens that lie over 1.2 Å from the starting places that they best match: 15 Si (up to 5.1 Å; 9 lifted by over 1.5 Å, and at most 4.4). With so many moved, another matching of the atoms could give far fewer broken and new bonds. New bonds among the surface's own atoms: 8 Si–Si.", "r²SCAN+rVV10": -2.01, "RPBE": -1.53, "rev-vdW-DF2": -1.93, "HSE06": -1.87}], "agreement": {"margin": 0.03, "all methods": {"on_each_member's_sign": {"agree": 6, "disagree": 0}, "on_each_pair's_order": {"agree": 12, "disagree": 0, "too_close_to_tell": 3}}, "RPBE against r²SCAN+rVV10": {"on_each_member's_sign": {"agree": 6, "disagree": 0}, "on_each_pair's_order": {"agree": 12, "disagree": 0, "too_close_to_tell": 3}, "mean_difference": 0.448, "mean_absolute_difference_as_percent_of_the_mean_size": 19.7, "mean_absolute_difference_in_changes_between_members_as_percent_of_their_mean_size": 15.1}, "rev-vdW-DF2 against r²SCAN+rVV10": {"on_each_member's_sign": {"agree": 6, "disagree": 0}, "on_each_pair's_order": {"agree": 12, "disagree": 0, "too_close_to_tell": 3}, "mean_difference": 0.0967, "mean_absolute_difference_as_percent_of_the_mean_size": 4.2, "mean_absolute_difference_in_changes_between_members_as_percent_of_their_mean_size": 9.6}, "HSE06 against r²SCAN+rVV10": {"on_each_member's_sign": {"agree": 6, "disagree": 0}, "on_each_pair's_order": {"agree": 12, "disagree": 0, "too_close_to_tell": 3}, "mean_difference": 0.085, "mean_absolute_difference_as_percent_of_the_mean_size": 3.7, "mean_absolute_difference_in_changes_between_members_as_percent_of_their_mean_size": 25.5}}}, {"quantity": "the rise of the vacuum level over the slab's inside, in eV", "methods_and_checks": ["r²SCAN+rVV10, on the lowest structures that a search on learned potentials and DFT's relaxations found. A mean or a change counts from the starting surface. RPBE, rev-vdW-DF2 and HSE06 are single points on the r²SCAN+rVV10 structures and lattice, and of those only rev-vdW-DF2 has dispersion. The cell keeps the untreated lattice, so a modified layer can be strained. Energies have no zero-point, thermal or spin–orbit terms, and none is a barrier. Against measurements, r²SCAN+rVV10 overbound atoms on metals by a mean 12% of their bonds (28% for halogens), where RPBE erred by 5%, and its shifts of levels were off by 38%. Both missed our marks. No binding energy was checked on a semiconductor. A rebuilt layer's shift of levels depends on the structure that its search ended in, which all the methods share. In 76 such layers a second search moved it by a mean 22% (0.24 eV) in r²SCAN+rVV10, and by up to 2 eV, with a change of sign. It moved 78 plain overlayers' shifts by a mean 4%, and seven of those by 0.05 to 0.5 eV."], "members": [{"member": "0.7 per nm², or 1/12 for each (1×1) cell of the unreconstructed face", "r²SCAN+rVV10": 0.04, "RPBE": 0.04, "rev-vdW-DF2": 0.04, "HSE06": 0.05}, {"member": "2.0 per nm², or 1/4 for each (1×1) cell of the unreconstructed face", "r²SCAN+rVV10": 0.09, "RPBE": 0.09, "rev-vdW-DF2": 0.11, "HSE06": 0.12}, {"member": "3.9 per nm², or 1/2 for each (1×1) cell of the unreconstructed face", "r²SCAN+rVV10": 0.34, "RPBE": 0.35, "rev-vdW-DF2": 0.38, "HSE06": 0.43}, {"member": "7.8 per nm², or 1 for each (1×1) cell of the unreconstructed face", "r²SCAN+rVV10": 0.52, "RPBE": 0.51, "rev-vdW-DF2": 0.54, "HSE06": 0.65}, {"member": "11.7 per nm², or 3/2 for each (1×1) cell of the unreconstructed face", "r²SCAN+rVV10": 0.58, "RPBE": 0.57, "rev-vdW-DF2": 0.6, "HSE06": 0.71}, {"member": "15.6 per nm², or 2 for each (1×1) cell of the unreconstructed face", "r²SCAN+rVV10": 0.8, "RPBE": 0.76, "rev-vdW-DF2": 0.8, "HSE06": 0.95}], "agreement": {"margin": 0.03, "all methods": {"on_each_member's_sign": {"agree": 6, "disagree": 0}, "on_each_pair's_order": {"agree": 15, "disagree": 0}}, "RPBE against r²SCAN+rVV10": {"on_each_member's_sign": {"agree": 6, "disagree": 0}, "on_each_pair's_order": {"agree": 15, "disagree": 0}, "mean_difference": -0.00833, "mean_absolute_difference_as_percent_of_the_mean_size": 3.0, "mean_absolute_difference_in_changes_between_members_as_percent_of_their_mean_size": 5.3}, "rev-vdW-DF2 against r²SCAN+rVV10": {"on_each_member's_sign": {"agree": 6, "disagree": 0}, "on_each_pair's_order": {"agree": 15, "disagree": 0}, "mean_difference": 0.0167, "mean_absolute_difference_as_percent_of_the_mean_size": 4.2, "mean_absolute_difference_in_changes_between_members_as_percent_of_their_mean_size": 4.8}, "HSE06 against r²SCAN+rVV10": {"on_each_member's_sign": {"agree": 6, "disagree": 0}, "on_each_pair's_order": {"agree": 15, "disagree": 0}, "mean_difference": 0.09, "mean_absolute_difference_as_percent_of_the_mean_size": 22.8, "mean_absolute_difference_in_changes_between_members_as_percent_of_their_mean_size": 19.1}}}, {"quantity": "the energy to take off Si(g), in eV", "methods_and_checks": ["r²SCAN+rVV10. Each value is one local removal from the lowest structure that a search found, with ligands from within 5 Å. What stays behind was only relaxed, so a value is an upper bound, and can jump by several eV between members with the atom that was within reach and how well its hole heals. All the methods share those structures, so their agreement doesn't make such a jump a trend in etching. None has been checked against a measurement. RPBE, rev-vdW-DF2 and HSE06 are single points on the r²SCAN+rVV10 structures and lattice, and of those only rev-vdW-DF2 has dispersion. The cell keeps the untreated lattice, so a modified layer can be strained. Energies have no zero-point, thermal or spin–orbit terms, and none is a barrier."], "members": [{"member": "0.7 per nm², or 1/12 for each (1×1) cell of the unreconstructed face", "note": "Bonds cut: 3 Si–Si and 1 Si–S.", "r²SCAN+rVV10": 5.81, "RPBE": 5.57, "rev-vdW-DF2": 6.05, "HSE06": 5.8}, {"member": "2.0 per nm², or 1/4 for each (1×1) cell of the unreconstructed face", "note": "Bonds cut: 3 Si–Si and 1 Si–S.", "r²SCAN+rVV10": 5.91, "RPBE": 5.65, "rev-vdW-DF2": 6.15, "HSE06": 5.9}, {"member": "3.9 per nm², or 1/2 for each (1×1) cell of the unreconstructed face", "note": "Bonds cut: 2 Si–Si and 2 Si–S.", "r²SCAN+rVV10": 7.07, "RPBE": 6.35, "rev-vdW-DF2": 6.71, "HSE06": 7.16}, {"member": "7.8 per nm², or 1 for each (1×1) cell of the unreconstructed face", "note": "Bonds cut: 2 Si–Si and 2 Si–S.", "r²SCAN+rVV10": 6.15, "RPBE": 5.47, "rev-vdW-DF2": 5.94, "HSE06": 5.99}, {"member": "11.7 per nm², or 3/2 for each (1×1) cell of the unreconstructed face", "note": "Bonds cut: 1 Si–Si and 3 Si–S.", "r²SCAN+rVV10": 6.06, "RPBE": 4.85, "rev-vdW-DF2": 5.89, "HSE06": 5.79}, {"member": "15.6 per nm², or 2 for each (1×1) cell of the unreconstructed face", "note": "Bonds cut: 2 Si–Si and 2 Si–S.", "r²SCAN+rVV10": 5.85, "RPBE": 5.23, "rev-vdW-DF2": 5.63, "HSE06": 5.6}], "agreement": {"margin": 0.03, "all methods": {"on_each_member's_sign": {"agree": 6, "disagree": 0}, "on_each_pair's_order": {"agree": 9, "disagree": 6}}, "RPBE against r²SCAN+rVV10": {"on_each_member's_sign": {"agree": 6, "disagree": 0}, "on_each_pair's_order": {"agree": 9, "disagree": 6}, "mean_difference": -0.622, "mean_absolute_difference_as_percent_of_the_mean_size": 10.1, "mean_absolute_difference_in_changes_between_members_as_percent_of_their_mean_size": 85.6}, "rev-vdW-DF2 against r²SCAN+rVV10": {"on_each_member's_sign": {"agree": 6, "disagree": 0}, "on_each_pair's_order": {"agree": 10, "disagree": 5}, "mean_difference": -0.08, "mean_absolute_difference_as_percent_of_the_mean_size": 3.9, "mean_absolute_difference_in_changes_between_members_as_percent_of_their_mean_size": 60.1}, "HSE06 against r²SCAN+rVV10": {"on_each_member's_sign": {"agree": 6, "disagree": 0}, "on_each_pair's_order": {"agree": 12, "disagree": 2, "too_close_to_tell": 1}, "mean_difference": -0.102, "mean_absolute_difference_as_percent_of_the_mean_size": 2.1, "mean_absolute_difference_in_changes_between_members_as_percent_of_their_mean_size": 36.3}}}, {"quantity": "the energy to take off SiS(g), in eV", "methods_and_checks": ["r²SCAN+rVV10. Each value is one local removal from the lowest structure that a search found, with ligands from within 5 Å. What stays behind was only relaxed, so a value is an upper bound, and can jump by several eV between members with the atom that was within reach and how well its hole heals. All the methods share those structures, so their agreement doesn't make such a jump a trend in etching. None has been checked against a measurement. RPBE, rev-vdW-DF2 and HSE06 are single points on the r²SCAN+rVV10 structures and lattice, and of those only rev-vdW-DF2 has dispersion. The cell keeps the untreated lattice, so a modified layer can be strained. Energies have no zero-point, thermal or spin–orbit terms, and none is a barrier."], "members": [{"member": "0.7 per nm², or 1/12 for each (1×1) cell of the unreconstructed face", "note": "Bonds cut: 3 Si–Si and 1 Si–S. It had 1 of its 1 ligand already.", "r²SCAN+rVV10": 3.73, "RPBE": 2.99, "rev-vdW-DF2": 3.53, "HSE06": 3.57}, {"member": "2.0 per nm², or 1/4 for each (1×1) cell of the unreconstructed face", "note": "Bonds cut: 3 Si–Si and 1 Si–S. It had 1 of its 1 ligand already.", "r²SCAN+rVV10": 3.84, "RPBE": 3.09, "rev-vdW-DF2": 3.63, "HSE06": 3.67}, {"member": "3.9 per nm², or 1/2 for each (1×1) cell of the unreconstructed face", "note": "Bonds cut: 2 Si–Si and 2 Si–S. It had 1 of its 1 ligand already.", "r²SCAN+rVV10": 4.56, "RPBE": 3.77, "rev-vdW-DF2": 4.31, "HSE06": 4.51}, {"member": "7.8 per nm², or 1 for each (1×1) cell of the unreconstructed face", "note": "Bonds cut: 3 Si–Si and 1 Si–S. It had 1 of its 1 ligand already. With the rest in its lowest known form it would be 4.12 eV in r²SCAN+rVV10, by a run with a doubt. Its own record lists a doubt.", "r²SCAN+rVV10": 4.22, "RPBE": 2.95, "rev-vdW-DF2": 3.85, "HSE06": 3.99}, {"member": "11.7 per nm², or 3/2 for each (1×1) cell of the unreconstructed face", "note": "Bonds cut: 1 Si–Si and 3 Si–S. It had 1 of its 1 ligand already.", "r²SCAN+rVV10": 3.6, "RPBE": 2.25, "rev-vdW-DF2": 3.23, "HSE06": 3.19}, {"member": "15.6 per nm², or 2 for each (1×1) cell of the unreconstructed face", "note": "Bonds cut: 2 Si–Si and 2 Si–S. It had 1 of its 1 ligand already.", "r²SCAN+rVV10": 3.99, "RPBE": 2.72, "rev-vdW-DF2": 3.56, "HSE06": 3.62}], "agreement": {"margin": 0.03, "all methods": {"on_each_member's_sign": {"agree": 6, "disagree": 0}, "on_each_pair's_order": {"agree": 11, "disagree": 4}}, "RPBE against r²SCAN+rVV10": {"on_each_member's_sign": {"agree": 6, "disagree": 0}, "on_each_pair's_order": {"agree": 11, "disagree": 4}, "mean_difference": -1.03, "mean_absolute_difference_as_percent_of_the_mean_size": 25.8, "mean_absolute_difference_in_changes_between_members_as_percent_of_their_mean_size": 79.3}, "rev-vdW-DF2 against r²SCAN+rVV10": {"on_each_member's_sign": {"agree": 6, "disagree": 0}, "on_each_pair's_order": {"agree": 13, "disagree": 1, "too_close_to_tell": 1}, "mean_difference": -0.305, "mean_absolute_difference_as_percent_of_the_mean_size": 7.6, "mean_absolute_difference_in_changes_between_members_as_percent_of_their_mean_size": 27.3}, "HSE06 against r²SCAN+rVV10": {"on_each_member's_sign": {"agree": 6, "disagree": 0}, "on_each_pair's_order": {"agree": 14, "disagree": 1}, "mean_difference": -0.232, "mean_absolute_difference_as_percent_of_the_mean_size": 5.8, "mean_absolute_difference_in_changes_between_members_as_percent_of_their_mean_size": 38.8}}}, {"quantity": "the mean energy of H₂S(g) → S(surface) + H₂(g), with the RPA, in eV", "methods_and_checks": ["r²SCAN+rVV10, as for the other mean energy. The RPA is exact exchange and the random-phase approximation's correlation on PBEsol's orbitals, in the DFT code, as single points without spin on the r²SCAN+rVV10 structures, and rSE adds renormalised single excitations. The slabs have one shifted k-point, or 2×2 where that needed a large correction, and 10 Å or more of vacuum, and the response a cutoff of 200 eV, with the DFT code's own corrections for the mesh and that cutoff. A 2×2 mesh moved three such energies by at most 2%, and six with large corrections by 1 to 22% (about 0.02 eV at most). 400 eV moved three on Si(100) by about 1%. These values haven't been checked against measurements."], "members": [{"member": "0.7 per nm², or 1/12 for each (1×1) cell of the unreconstructed face", "r²SCAN+rVV10": -1.58, "RPA": -1.56, "RPA+rSE": -1.76}, {"member": "2.0 per nm², or 1/4 for each (1×1) cell of the unreconstructed face", "r²SCAN+rVV10": -1.57, "RPA": -1.56, "RPA+rSE": -1.75}, {"member": "3.9 per nm², or 1/2 for each (1×1) cell of the unreconstructed face", "r²SCAN+rVV10": -1.57, "RPA": -1.54, "RPA+rSE": -1.73}, {"member": "7.8 per nm², or 1 for each (1×1) cell of the unreconstructed face", "r²SCAN+rVV10": -1.5, "RPA": -1.45, "RPA+rSE": -1.61}, {"member": "11.7 per nm², or 3/2 for each (1×1) cell of the unreconstructed face", "r²SCAN+rVV10": -1.34, "RPA": -1.3, "RPA+rSE": -1.45}, {"member": "15.6 per nm², or 2 for each (1×1) cell of the unreconstructed face", "r²SCAN+rVV10": -1.19, "RPA": -1.14, "RPA+rSE": -1.29}], "agreement": {"margin": 0.03, "all methods": {"on_each_member's_sign": {"agree": 6, "disagree": 0}, "on_each_pair's_order": {"agree": 12, "disagree": 0, "too_close_to_tell": 3}}, "RPA against r²SCAN+rVV10": {"on_each_member's_sign": {"agree": 6, "disagree": 0}, "on_each_pair's_order": {"agree": 12, "disagree": 0, "too_close_to_tell": 3}, "mean_difference": 0.0333, "mean_absolute_difference_as_percent_of_the_mean_size": 2.3, "mean_absolute_difference_in_changes_between_members_as_percent_of_their_mean_size": 11.1}, "RPA+rSE against r²SCAN+rVV10": {"on_each_member's_sign": {"agree": 6, "disagree": 0}, "on_each_pair's_order": {"agree": 12, "disagree": 0, "too_close_to_tell": 3}, "mean_difference": -0.14, "mean_absolute_difference_as_percent_of_the_mean_size": 9.6, "mean_absolute_difference_in_changes_between_members_as_percent_of_their_mean_size": 24.4}}}]}